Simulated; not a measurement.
{"formula": "TiNbCAs", "space_group": "P6_3mc", "property": "orbital make-up of the electronic states", "method": {"name": "r²SCAN, with Löwdin's projections of the states", "program": "our DFT code", "known_error": "In our tests on 61 crystals, our DFT code and VASP agreed within 0.05 eV on a centre and 1 point on a share nine times in ten, but another choice of orbitals often changes a share by 10 to 60% of itself, and typically moves a centre by 0.1 eV, or by 0.3 for an early metal's d and 0.7 for a metal's p."}, "notes": ["Our DFT code projects the states on free atoms' orbitals, made orthogonal by Löwdin's method, and our own script averages over energy, so counts and shares are approximate.", "A shell's centre is the mean energy of the middle 80% of its filled states, over all its element's atoms, and its marks are the means around their 10% and 90% points. Its count includes its share of the bonds, so a formally empty shell has one too.", "Energies are from the Fermi level, and states are counted down to −17 eV. A shell may have gaps between its marks, so its centre is a mean and needn't be a level. Weight in a distant band can pull a mark far out, and the centre too.", "Densities of states are of both spins, and are converged to about 5%, except beside narrow peaks and in dips. Those at the Fermi level are averaged over about 0.1 eV, so beside a steep edge they take in its tail.", "The rest of the states lies in shells that aren't named, such as most elements' outer s, or in no orbital, as between the atoms. Most metals' empty p shells aren't projected on, so their neighbours' counts and shares take in part of that weight."], "values": {"filled_shells": {"Ti 3d": {"electrons_per_atom": 2.9, "centre_eV": -2.7, "lower_mark_eV": null, "upper_mark_eV": -0.5}, "Nb 4d": {"electrons_per_atom": 4.1, "centre_eV": null, "lower_mark_eV": null, "upper_mark_eV": -0.6}, "C 2p": {"electrons_per_atom": 3.3, "centre_eV": -3.88, "lower_mark_eV": -5.5, "upper_mark_eV": -2.4}, "As 4s": {"electrons_per_atom": 1.5, "centre_eV": -11.46, "lower_mark_eV": -12.8, "upper_mark_eV": -8.4}, "As 4p": {"electrons_per_atom": 3.6, "centre_eV": -3.56, "lower_mark_eV": -5.8, "upper_mark_eV": -1.0}}, "states_at_the_fermi_level_per_eV_per_atom": 0.21, "mean_states_per_eV_per_atom_in_ranges_from_the_fermi_level": {"−1.5 to 0 eV": 0.44, "−0.3 to 0 eV": 0.24, "0 to 0.3 eV": 0.21, "0 to 1.5 eV": 0.37}, "shares_at_the_fermi_level_percent": {"Nb 4d": 44, "Ti 3d": 42, "As 4p": 7, "C 2p": 4, "As 4s": 1, "the rest": 2}, "states_at_the_fermi_level_per_eV_per_atom_of_its_element": {"Ti 3d": 0.34, "Nb 4d": 0.36, "C 2p": 0.035, "As 4s": 0.009, "As 4p": 0.057}}, "structure": {"cell": {"a": 3.276, "c": 11.858}, "sites": [["Ti", "2b", "1/3", "2/3", 0], ["Nb", "2b", "1/3", "2/3", 0.3081], ["C", "2a", 0, 0, 0.4086], ["As", "2b", "1/3", "2/3", 0.6525]], "relaxed_in": "r²SCAN", "starting_structure": "a calculated one from the Open Quantum Materials Database"}, "ground_state": {"method": "r²SCAN", "program": "our DFT code", "energy_above_hull_meV_per_atom": 0, "magnetic_order": "none"}, "notes_on_the_results": {"notes": ["Part of Nb 4d lies far down, among the s bands, which pull its lower mark down to −8.7 eV, and can pull its centre too, which comes out at −3.38 eV, so neither is given as a value.", "Part of Ti 3d lies far down, among the s bands, which pull its lower mark down to −7.2 eV, so that isn't given as a value.", "Within 1.5 eV of the Fermi level the density of states, per eV and atom and averaged over about 0.1 eV, is highest (0.65) at −0.80 eV. It stays above half of that from −1.33 to −0.28 eV. Within 1.5 eV of the Fermi level it is lowest (0.19) at −0.05 eV."]}, "run_times": {"this_property": ["Our DFT code, r²SCAN single point with density of states (8 atoms, 432 k-points, 3,174-point k-mesh for the density of states): 40 s on 4 vCPUs (AMD EPYC)."]}}